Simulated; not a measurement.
{"formula": "Ti2V3C4", "space_group": "C2/m", "property": "surface energy and work function", "of": {"face": "(3 1 -2)", "termination": "Ti2V3C4, with Ti2V3C4 at 2.09 Å beneath it as cut"}, "method": {"name": "r²SCAN on a slab", "program": "dft", "known_error": "In our r²SCAN tests, work functions were 0.2 eV too low on average and up to 0.7 (37 faces of 16 crystals), and five elements' mean surface energies within 21% of measurement; compounds' are untested."}, "notes": ["The surface stress is rough: in our test on one face of a metal, it went from 0.8 to 1.9 N/m with the mesh and the thickness.", "The slab is bare and stoichiometric. A learned potential (PET-OMat) chose its cut and starting positions, from which r²SCAN relaxed it. A reconstruction may have been missed, and no other thickness was tried."], "values": {"surface_energy_J_per_m2": 1.81, "work_function_eV": 4.03, "tensile_surface_stress_averaged_over_directions_N_per_m": 3.6, "outer_atoms_move_out_from_slab_middle_A": {"Ti": -0.02, "C": 0.08, "V": -0.15}}, "structure": {"cell": {"a": 9.797, "b": 2.959, "c": 7.273, "beta": 118.83}, "sites": [["Ti", "4i", 0.3968, 0, 0.6092], ["V", "2a", 0, 0, 0], ["V", "4i", 0.2117, 0, 0.8185], ["C", "4i", 0.2018, 0, 0.2977], ["C", "4i", 0.3971, 0, 0.0988]], "relaxed_in": "r²SCAN", "starting_structure": "a calculated one from the Alexandria database", "slab": {"atoms": 45, "thickness_A": 10.4, "surface_cell": {"a": 6.61, "b": 6.69, "gamma": 90.3}}}, "ground_state": {"method": "r²SCAN", "program": "dft", "energy_above_hull_meV_per_atom": 43, "magnetic_order": "none"}, "notes_on_the_results": {"notes": ["The cut breaks 18.1 Ti–V (2.88 to 3.13 Å), 18.1 V–V (2.79 to 2.96 Å), 13.6 V–C (2.07 to 2.10 Å), 9.0 Ti–Ti (2.93 to 3.12 Å) and 4.5 Ti–C (2.05 Å) bonds per nm², for the two new faces together."]}, "run_times": {"this_property": ["The learned potential PET-OMat, first guess at the structure, which DFT may not use (9 atoms): 8 s on 4 vCPUs (AMD EPYC).", "The learned potential PET-OMat, screening and relaxations of candidate slabs, 3 runs (at most 112 atoms): from 29 s (1 face) to 2.4 min (18 faces) on 16 vCPUs, summing to 3.8 min.", "r²SCAN relaxation in a fixed cell (45 atoms, 36 k-points, cell with vacuum, 5 steps): 43 s on 16 vCPUs (AMD EPYC).", "r²SCAN relaxation in a fixed cell (18 atoms, 104 k-points, cell with vacuum, 6 steps): 66 s on 4 vCPUs (Intel Xeon Platinum 8488C).", "r²SCAN single point, 3 runs: from 17 s (18 atoms, 209 k-points, cell with vacuum) to 49 s (45 atoms, 81 k-points, cell with vacuum) on 16 vCPUs (AMD EPYC), summing to 91 s.", "r²SCAN single point (9 atoms, 2,356 k-points): 4 s on one H100 GPU.", "r²SCAN single point (9 atoms, 2,299 k-points): 55 s on 4 vCPUs (AMD EPYC).", "r²SCAN relaxation in a fixed cell (45 atoms, 39 k-points, cell with vacuum, 5 steps): 25 s on 16 vCPUs (AMD EPYC).", "r²SCAN single point (45 atoms, 76 k-points, cell with vacuum): 73 s on 16 vCPUs (Intel Xeon).", "Together these used 2.2 vCPU-hours and 4 s of an H100.", "These runs were for 3 cuts of its faces together."]}}